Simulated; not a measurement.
{"formula": "MnFe6Ga6", "space_group": "Immm", "property": "magnetocrystalline anisotropy and orbital moments", "method": {"name": "r²SCAN with spin–orbit coupling, in the projected form, by second variation, summed by tetrahedra, without the spins' canting", "program": "dft", "known_error": "On 20 ferromagnetic metals in our tests, given their measured structures and orders, it had the measured easy direction for 16 and the anisotropy constant within a factor of two for 10, but another order can reverse its sign. r²SCAN has no unique form for spins that can tilt. On 60 random magnets with small cells, in the DFT code but with smearing, older PAW data and coarser k-meshes, the spin–orbit part in its multicollinear form, which we trust less, differed from the projected form's by a median of 21%, and had the other sign for 6."}, "notes": ["The anisotropy field is 2K/M, the magnetic hardness is √(K/μ₀M²), and the bound on the energy product is for a coercivity as large as that field.", "The anisotropy is for 0 K, and includes the dipolar energy. We haven't tested the orbital moments against measurements.", "An element's sites are numbered as they come in the structure.", "The remaining notes are on the crystal's structure and ground state.", "r²SCAN can give a metal moments that are too large, or that the real one lacks, and can choose the wrong order."], "structure": {"cell": {"a": 4.951, "b": 8.422, "c": 8.55}, "sites": [["Mn", "2a", 0, 0, 0], ["Fe", "4h", 0, 0.2536, 0.5], ["Fe", "8k", 0.25, 0.25, 0.25], ["Ga", "4g", 0, 0.3086, 0], ["Ga", "4i", 0, 0, 0.3364], ["Ga", "4j", 0.5, 0, 0.1699]], "relaxed_in": "r²SCAN", "starting_structure": "a calculated one from the Alexandria database"}, "values": {"anisotropy_constant_MJ_per_m3": 0.058, "anisotropy_energy_meV_per_magnetic_atom": 0.0093, "easy_axis": "a", "hard_axis": "b", "direction_is_clear_of_the_k_point_error": true, "anisotropy_field_T": 0.13, "magnetic_hardness_parameter": 0.24, "bound_on_the_energy_product_kJ_per_m3": 103, "spin_magnetisation_T": 1.11, "orbital_moments_μB": {"spins along a": {"Mn": 0.02, "Fe1": 0.06, "Fe2": 0.058, "Ga1": -0.003, "Ga2": -0.003, "Ga3": -0.002}, "spins along c": {"Mn": 0.022, "Fe1": 0.057, "Fe2": 0.059, "Ga1": -0.003, "Ga2": -0.002, "Ga3": -0.003}}}, "ground_state": {"method": "r²SCAN", "program": "dft", "energy_above_hull_meV_per_atom": 0, "magnetic_order": "ferromagnetic"}, "notes_on_the_results": {"notes": ["Spin–orbit coupling is added to the collinear state by second variation. In r²SCAN the spin moments within atomic spheres are Mn 3.86, Fe1 2.41, Fe2 2.42, Ga1 −0.12, Ga2 −0.10, Ga3 −0.10 μB. The magnetic atoms are taken to be those of Mn, Fe1 and Fe2.", "The easiest direction is a. Spins along c cost 0.0093 meV per magnetic atom more, and along b, the hardest, 0.0283. The barrier between the first two is K = 0.058 MJ/m³, to within about 0.015 from the k-points and how they are summed.", "In meV per magnetic atom, the energy along c less that along a is made of +0.0047 from spin–orbit coupling in second variation with smearing, +0.0025 from removing the smearing and +0.0021 from the dipolar fields between the atoms (without a sample's shape). Half the change in each element's spin–orbit energy is Mn −0.0027, Fe +0.0077, Ga −0.0003. That splits what two elements cause together equally between them, and would add up to the first part if second order were exact. The shares leave out what removing the smearing adds, so they are at best a rough guide to which element causes the anisotropy.", "Orbital moments are means over a site's atoms, projected on orthogonalised (Löwdin) atomic orbitals, in second variation, and positive where parallel to the atom's spin.", "The dipolar part is summed over the spin density of the run without spin–orbit coupling. It leaves out each atom's field on itself, taking an atom to be all the points that lie nearest to it. With touching spheres as the atoms, it would be +0.0020 meV per magnetic atom, in place of +0.0021.", "In its projected form, r²SCAN sees the spin density only along the direction that is being tested, so a tilt of the spins away from that direction has no exchange field. Symmetry lets the spins cant when they lie along some of these directions. The projected form leaves out the energy of that canting, which can exceed the whole anisotropy, and reverse its sign.", "The finest k-mesh has 2,592 points. The directions' energies are summed on it by tetrahedra, which have no smearing but converge more slowly with the k-mesh. The density, the spin and orbital moments and the elements' shares have a Gaussian smearing of 0.1 eV. The PAW data and the cutoff, of 561 eV, are the defaults of the DFT code."]}, "run_times": {"this_property": ["r²SCAN single point (13 atoms, 324 k-points, spin-polarised): 31 s on 8 vCPUs (Intel Xeon).", "NumPy and SciPy, dipolar sum over the spin density: 5 s on 8 vCPUs (Intel Xeon).", "r²SCAN single point with force-theorem magnetic anisotropy, continued from the converged state (13 atoms, 324 k-points, 2,592-point k-mesh for the non-self-consistent bands, spin-polarised): 4.2 min on 8 vCPUs (Intel Xeon).", "Together these used 38 vCPU-minutes."]}}